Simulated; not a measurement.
{"formula": "Ca2RhCu2", "space_group": "Immm", "property": "orbital make-up of the electronic states", "method": {"name": "r²SCAN, with Löwdin's projections of the states", "program": "our DFT code", "known_error": "In our tests on 61 crystals, our DFT code and VASP agreed within 0.05 eV on a centre and 1 point on a share nine times in ten, but another choice of orbitals often changes a share by 10 to 60% of itself, and typically moves a centre by 0.1 eV, or by 0.3 for an early metal's d and 0.7 for a metal's p."}, "notes": ["Our DFT code projects the states on free atoms' orbitals, made orthogonal by Löwdin's method, and our own script averages over energy, so counts and shares are approximate.", "A shell's centre is the mean energy of the middle 80% of its filled states, over all its element's atoms, and its marks are the means around their 10% and 90% points. Its count includes its share of the bonds, so a formally empty shell has one too.", "Energies are from the Fermi level, and states are counted down to −12 eV. A shell may have gaps between its marks, so its centre is a mean and needn't be a level. Weight in a distant band can pull a mark far out, and the centre too.", "Densities of states are of both spins, and are converged to about 5%, except beside narrow peaks and in dips. Those at the Fermi level are averaged over about 0.1 eV, so beside a steep edge they take in its tail.", "The empty d shell of Ca is projected on for the shares, and not for the counts.", "The d shell of Ca is wide enough to take in part of the neighbours' states, so its weight at the Fermi level can be too high."], "caution": "Some of these results are doubtful; see the notes after them.", "structure": {"cell": {"a": 4.458, "b": 4.957, "c": 8.818}, "sites": [["Ca", "4i", 0, 0, 0.3083], ["Rh", "2b", 0, 0.5, 0.5], ["Cu", "4g", 0, 0.251, 0]], "relaxed_in": "r²SCAN", "starting_structure": "a calculated one from the Alexandria database"}, "values": {"filled_shells": {"Rh 4d": {"electrons_per_atom": 8.9, "centre_eV": -1.91, "lower_mark_eV": -3.7, "upper_mark_eV": -0.9}, "Cu 3d": {"electrons_per_atom": 9.8, "centre_eV": -3.1, "lower_mark_eV": -3.8, "upper_mark_eV": -2.0}}, "states_at_the_fermi_level_per_eV_per_atom": 0.43, "mean_states_per_eV_per_atom_in_ranges_from_the_fermi_level": {"−1.5 to 0 eV": 0.73, "−0.3 to 0 eV": 0.47, "0 to 0.3 eV": 0.43, "0 to 1.5 eV": 0.57}, "shares_at_the_fermi_level_percent": {"Rh 4d": 26, "Ca 3d": 24, "Cu 3d": 10, "the rest": 40}, "states_at_the_fermi_level_per_eV_per_atom_of_its_element": {"Ca 3d": 0.26, "Rh 4d": 0.56, "Cu 3d": 0.11}}, "ground_state": {"method": "r²SCAN", "program": "our DFT code", "energy_above_hull_meV_per_atom": 30, "magnetic_order": "none"}, "notes_on_the_results": {"notes": ["Within 1.5 eV of the Fermi level the density of states, per eV and atom and averaged over about 0.1 eV, is highest (1.95) at the lower end of that range. Within 1.5 eV of the Fermi level it is lowest (0.33) at −0.40 eV.", "The rest of the states lies in shells that aren't named, such as most elements' outer s, or in no orbital, as between the atoms. At the Fermi level it is so large that the named shells are a poor description. Most metals' empty p shells aren't projected on, so their neighbours' counts and shares take in part of that weight."]}, "run_times": {"this_property": ["Our DFT code, r²SCAN single point with density of states, 2 runs (5 atoms, 9×9×9 k-mesh, 17×17×17 k-mesh for the density of states): 18 s each on 16 vCPUs (AMD EPYC).", "Of these, the runs added for the analysis of the shells (methods run: r²SCAN) used 4.8 vCPU-minutes.", "Of these, the runs added for the analysis of the Fermi level (methods run: r²SCAN) used 4.8 vCPU-minutes.", "A calculation may also rest on runs that weren't added for it."]}}